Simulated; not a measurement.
{"formula": "Fr2Li2P2S6", "space_group": "C2/m", "property": "spin–orbit splittings at the band edges", "method": {"name": "r²SCAN with spin–orbit coupling", "program": "dft", "known_error": "In our tests on 11 semiconductors with no atom heavier than tellurium, r²SCAN's split-off energies were typically 5% under the measured ones (in Carrier and Wei, arXiv:cond-mat/0403409), while its gaps are usually too narrow, and its spin splittings have had only one test against measurement (Sakano et al., arXiv:1205.3005)."}, "notes": ["The bands, and so the gap, were made self-consistent with spin–orbit coupling, with no atom moved.", "The crystal has an inversion, which with time reversal keeps every level twofold, so no band's spins are split.", "Coordinates of k are in the reciprocal axes of the conventional cell.", "The remaining notes are on the crystal's structure and ground state.", "Nearly all the compounds of Fr from which the hull is built are copies of like elements' compounds, so a missing competing phase is likelier than usual.", "The gap in r²SCAN+rVV10 is typically 20 to 30% too narrow, by our tests."], "structure": {"cell": {"a": 12.943, "b": 7.303, "c": 7.127, "beta": 98.52}, "sites": [["Fr", "4i", 0.1669, 0, 0.7429], ["Li", "4g", 0, 0.3108, 0], ["P", "4i", 0.4813, 0, 0.6502], ["S", "4i", 0.3811, 0, 0.1685], ["S", "8j", 0.0963, 0.2638, 0.3166]], "relaxed_in": "r²SCAN+rVV10", "starting_structure": "a guess, made by putting other elements into another crystal's structure, with its cell estimated from like compounds, by learned potentials and a fit to DFT's volumes"}, "values": {"r²SCAN_gap_without_the_coupling_eV": 3.03, "r²SCAN_gap_with_the_coupling_eV": 3.03, "valence_top_at": "near k = (0.67, 0, 0.04)", "conduction_bottom_at": "near k = (0.54, 0, −0.47)", "valence_spin_splitting_meV": 0, "valence_spin_splitting_coefficient_α_eV_Å": 0, "conduction_spin_splitting_meV": 0, "conduction_spin_splitting_coefficient_α_eV_Å": 0}, "ground_state": {"method": "r²SCAN+rVV10", "program": "dft", "energy_above_hull_meV_per_atom": 22, "magnetic_order": "none"}, "notes_on_the_results": {"notes": ["Without the coupling, neither edge is a threefold level that lies clear of the other bands, so no split-off energy is given."]}, "run_times": {"this_property": ["r²SCAN single point, 2 runs (12 atoms): 13 s (36 k-points) and 30 s (120 k-points) on 4 vCPUs (Intel Xeon).", "r²SCAN single point with band energies (12 atoms, 36 k-points, bands at 76 k-points): 8 s on 16 vCPUs (AMD EPYC).", "r²SCAN single point with band energies, 2 runs (12 atoms, 36 k-points): 12 s (bands at 20 k-points) and 29 s (bands at 45 k-points) on 4 vCPUs (Intel Xeon).", "r²SCAN+SOC single point with band energies (12 atoms, 36 k-points, with a search for the band edges over many further k-points): 3.8 min on 16 vCPUs (Intel Xeon).", "Together these used 68 vCPU-minutes."]}}